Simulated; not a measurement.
{"formula": "BaNi3Ge2", "space_group": "C2/m", "property": "Bader charges", "method": {"name": "r²SCAN, with Bader's analysis of the density", "program": "our DFT code", "known_error": "In our tests on over 100 crystals, our DFT code's and VASP's mean charges of an element differed by 0.01 e in the median, and by about 0.3 e at most, in perchlorates, where our DFT code's match a calculation with all the electrons."}, "notes": ["Sites are numbered by element in the order of the structure's list, and are given only where an element's atoms differ by 0.05 e or more.", "A Bader charge is not an oxidation state: in a salt it's usually smaller, and in an alloy it also counts how the atoms share the space.", "Our own script averages the atoms' charges, and gives any maximum of the density on a bond between two like atoms of a non-metal or metalloid to those atoms.", "Electrons between the atoms, as in an electride, count as an atom's unless the density has a maximum there."], "caution": "The crystal's structure or ground state is in some doubt; see the notes after the results.", "structure": {"cell": {"a": 15.202, "b": 3.93, "c": 7.951, "beta": 113.27}, "sites": [["Ba", "4i", 0.1436, 0, 0.0612], ["Ni", "4i", 0.042, 0, 0.3991], ["Ni", "4i", 0.3116, 0, 0.5428], ["Ni", "4i", 0.416, 0, 0.3741], ["Ge", "4i", 0.185, 0, 0.65], ["Ge", "4i", 0.4728, 0, 0.7561]], "relaxed_in": "r²SCAN", "starting_structure": "a calculated one from the Alexandria database"}, "values": {"mean_charges_e": {"Ba": 1.21, "Ni": -0.16, "Ge": -0.36}, "charges_of_unlike_sites_e": {"Ge1": -0.32, "Ge2": -0.4}, "mean_basin_volumes_Å3": {"Ba": 27.0, "Ni": 13.6, "Ge": 20.6}}, "ground_state": {"method": "r²SCAN", "program": "our DFT code", "energy_above_hull_meV_per_atom": 61, "magnetic_order": "none"}, "notes_on_the_results": {"notes": ["The remaining notes are on the crystal's structure and ground state.", "Another structure of this formula, one built by analogy with a form of SrNi₃Ge₂, in space group P6_3/mmc, lies 38 meV per atom below the crystal."]}, "run_times": {"this_property": ["Our DFT code, r²SCAN single point with Bader charges (12 atoms, 450 k-points): 48 s on 16 vCPUs (Intel Xeon)."]}}